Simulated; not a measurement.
{"formula": "In2Se5", "space_group": "C2/m", "property": "dielectric response", "method": {"name": "r²SCAN perturbation theory for the field, and r²SCAN+rVV10 finite displacements for the vibrations, at 0 K", "program": "dft", "known_error": "In our tests against measurements, in r²SCAN, electronic permittivities of main-group and closed-shell compounds were typically 4% too high (65 crystals)."}, "notes": ["In our tests on crystals that have gaps under 1.5 eV and no Pb or Bi, the electronic permittivity was up to 40% off.", "The indices and the reflectance, at normal incidence, hold well below the gap and above the vibrations, and the polarisability is by Clausius and Mossotti's relation. A single permittivity is a mean over directions, and the single index and the reflectance follow from the mean electronic permittivity. The principal indices are listed lowest first, and the birefringence is their spread.", "Tensors have x along a and y in the plane of a and b, and a Born tensor is that of the atom at its site's listed position, with a row for each direction of the field. An element's sites are numbered in the structure's order.", "The listed frequencies are harmonic, at Γ and transverse, with each degenerate set given once, and a negative one is imaginary. Stability away from Γ wasn't calculated."], "caution": "Some of these results are doubtful; see the notes after them.", "values": {"static_permittivity": null, "electronic_permittivity": 9.37, "ionic_permittivity": null, "refractive_index": 3.06, "principal_refractive_indices": [2.584, 2.855, 3.642], "birefringence": 1.058, "reflectance_below_the_gap": 0.257, "electronic_polarisability_Å3_per_formula_unit": 33.5, "static_permittivity_tensor": null, "electronic_permittivity_tensor": [[7.19, 0, -0.7], [0, 13.3, 0], [-0.7, 0, 7.64]], "born_charges_e": [{"site": "In", "mean": 2.67, "tensor": [[1.83, 0, -0.11], [0, 3.1, 0], [0.89, 0, 3.07]]}, {"site": "Se1", "mean": 3.13, "tensor": [[1.35, 0, -0.95], [0, 8.53, 0], [-2.01, 0, -0.5]]}, {"site": "Se2", "mean": -1.88, "tensor": [[-1.57, 0, 0.11], [0, -2.58, 0], [-0.4, 0, -1.5]]}, {"site": "Se3", "mean": -2.35, "tensor": [[-0.93, 0, 0.48], [0, -4.79, 0], [0.51, 0, -1.32]]}], "infrared_active_frequencies_cm-1": [-96, 43, 45, 124, 147, 172, 178, 202, 249], "permittivity_that_each_adds": null, "other_optical_frequencies_cm-1": [50, 65, 90, 136, 151, 164, 180, 183, 255], "highest_polar_longitudinal_frequency_cm-1": 258}, "structure": {"cell": {"a": 12.684, "b": 3.935, "c": 9.192, "beta": 123.75}, "sites": [["In", "4i", 0.3883, 0, 0.6129], ["Se", "2a", 0, 0, 0], ["Se", "4i", 0.1761, 0, 0.6113], ["Se", "4i", 0.4022, 0, 0.0926]], "relaxed_in": "r²SCAN+rVV10", "starting_structure": "a calculated one from the Open Quantum Materials Database"}, "ground_state": {"method": "r²SCAN+rVV10", "program": "dft", "energy_above_hull_meV_per_atom": 55, "magnetic_order": "none"}, "notes_on_the_results": {"notes": ["Light that passes straight through the layers has indices of 2.709 and 3.642, which differ by 0.934. The least direct gap is only 1.30 eV in r²SCAN+rVV10, whose gaps are usually too narrow, so the electronic permittivity and the figures that grow with it may be too large. In our tests r²SCAN's ε∞ was 7% above measurement in GaAs, but 29% in Cu₂O, whose band edge has d states.", "The static permittivity is too unsure to count as a result. A vibration at Γ is imaginary, at 96i cm⁻¹, so in r²SCAN+rVV10 the crystal would distort, unless zero-point motion or heat holds it. The ions' response holds only at a minimum. Moving the atoms along the vibration at 96i cm⁻¹ would lower the space group to C2. From the electrons and the real vibrations alone, the static permittivity would be 17.8 along b, and from 8.54 to 11.1 in the plane of a and c, with a mean of 12.5. That leaves out a polar vibration that came out imaginary or at zero, so a real crystal's value may be far higher for a field along that vibration's dipole.", "The lowest optical vibration's kinetic energy is 100% Se, and the highest one's 55% In and 45% Se.", "By site, the lowest vibration's kinetic energy is 67% Se1 and 33% Se3.", "The structure's symmetry forbids piezoelectricity.", "The remaining notes are on the crystal's structure and ground state.", "Another structure of this formula, one built by analogy with a form of In₂Te₅, in space group Cc, lies 36 meV per atom below the crystal.", "At its size, the gap in r²SCAN+rVV10 is typically 20 to 40% too narrow, by our tests, and can be under half the real one."]}, "run_times": {"this_property": ["r²SCAN+rVV10 finite-difference Γ-point phonons with their ground state (7 atoms, 120 k-points): 75 s on 16 vCPUs (Intel Xeon).", "r²SCAN DFPT permittivity and Born charges with their ground state (7 atoms, 120 k-points, further k-points of its own for the field's response): 2.8 min on 4 vCPUs (Intel Xeon Platinum 8488C).", "Together these used 31 vCPU-minutes."]}}